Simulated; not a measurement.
{"formula": "Co6ZnIn5", "space_group": "Cmmm", "property": "plasma frequency and Fermi velocity", "method": {"name": "r²SCAN", "program": "The DFT code and BoltzTraP2 26.3.1", "known_error": "In our tests on 28 metals, its plasma frequencies missed the measured ones by 13% in the median and were mostly too high, most of all in the magnets Fe and FeSn, at 1.7 and 2.6 times the measured."}, "notes": ["BoltzTraP2 interpolated the bands from 1806 irreducible k-points. The sums over the Fermi surface are at 300 K, without spin–orbit coupling. The plasma frequency is Drude's, unscreened. All electrons are taken to have one mean free path λ, which isn't calculated. Correlations that make electrons heavier are left out.", "These are the figures of the magnetic order that is given, and can change much with that order.", "The remaining notes are on the crystal's structure and ground state.", "r²SCAN puts the magnetic metals Cr, Fe and Co too low in energy beside many of their compounds, so one that has been made can seem unstable, most of all where that element is among its competing phases.", "r²SCAN can give a metal moments that are too large, or that the real one lacks, and can choose the wrong order."], "values": {"plasma_frequency_eV": 3.2, "rms_fermi_velocity_1e5_m_per_s": 4.06, "resistivity_times_mean_free_path_1e-16_ohm_m2": 21.0, "lowest_plasma_frequency_eV": 2.52, "highest_plasma_frequency_eV": 3.55, "resistivity_times_mean_free_path_along_best_axis_1e-16_ohm_m2": 17.7, "resistivity_times_mean_free_path_along_worst_axis_1e-16_ohm_m2": 32.5}, "structure": {"cell": {"a": 4.312, "b": 12.947, "c": 6.361}, "sites": [["Co", "4k", 0, 0, 0.2433], ["Co", "8n", 0, 0.3367, 0.2445], ["Zn", "2b", 0.5, 0, 0], ["In", "2c", 0.5, 0, 0.5], ["In", "4i", 0, 0.1643, 0], ["In", "4j", 0, 0.1679, 0.5]], "relaxed_in": "r²SCAN", "starting_structure": "a guess, made by putting other elements into a known structure and scaling its cell"}, "ground_state": {"method": "r²SCAN", "program": "dft", "energy_above_hull_meV_per_atom": 198, "magnetic_order": "antiferromagnetic"}, "notes_on_the_results": {"notes": ["The plasma frequency is 3.55 eV along c, 3.43 along a and 2.52 along b, with a root mean square of 3.20. On their own k-mesh, these sums have 0.35 states per eV and atom at the Fermi level.", "The resistivity times λ is 17.7 × 10⁻¹⁶ Ω m² along a, 18.0 along c and 32.5 along b, with a harmonic mean of 21.0."]}, "run_times": {"this_property": ["r²SCAN single point with band energies, 16 runs (24 atoms, 240 k-points, spin-polarised): from 48 s (bands at 50 k-points) to 6.2 min (bands at 264 k-points) on 16 vCPUs, summing to 41 min.", "BoltzTraP2, band interpolation and Boltzmann transport, 5 runs (24 atoms): from 5 s (34 bands, 50 irreducible k-points) to 35 s (34 bands, 1,806 irreducible k-points) on 4 vCPUs (Intel Xeon), summing to 63 s.", "Together these used 11 vCPU-hours."]}}